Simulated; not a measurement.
{"formula": "Li2PbRuCl8", "space_group": "P-1", "property": "Bader charges", "method": {"name": "r²SCAN+rVV10, with Bader's analysis of the density", "program": "our DFT code", "known_error": "In our tests on over 100 crystals, our DFT code's and VASP's mean charges of an element differed by 0.01 e in the median, and by about 0.3 e at most, in perchlorates, where our DFT code's match a calculation with all the electrons."}, "notes": ["Sites are numbered by element in the order of the structure's list, and are given only where an element's atoms differ by 0.05 e or more.", "A Bader charge is not an oxidation state: in a salt it's usually smaller, and in an alloy it also counts how the atoms share the space.", "Our own script averages the atoms' charges, and gives any maximum of the density on a bond between two like atoms of a non-metal or metalloid to those atoms.", "The values leave out spin–orbit coupling.", "The remaining notes are on the crystal's structure and ground state.", "Without a U, the gap in r²SCAN+rVV10 of a compound with moments on an open d shell can be several times too narrow.", "The magnetic orders were compared without spin–orbit coupling, which is strong on Ru, and can change which is lowest.", "r²SCAN+rVV10 can choose the wrong magnetic order, or give one to a crystal that really has none."], "values": {"mean_charges_e": {"Li": 0.9, "Pb": 1.36, "Ru": 1.41, "Cl": -0.57}, "charges_of_unlike_sites_e": {"Cl1": -0.56, "Cl2": -0.46, "Cl3": -0.49, "Cl4": -0.78}, "mean_basin_volumes_Å3": {"Li": 3.8, "Pb": 24.3, "Ru": 12.5, "Cl": 29.9}}, "structure": {"cell": {"a": 6.116, "b": 6.322, "c": 8.067, "alpha": 67.8, "beta": 89.27, "gamma": 79.83}, "sites": [["Li", "2i", 0.4675, 0.3212, 0.1938], ["Pb", "1a", 0, 0, 0], ["Ru", "1b", 0, 0, 0.5], ["Cl", "2i", 0.076, 0.2715, 0.2177], ["Cl", "2i", 0.1423, 0.2128, 0.6407], ["Cl", "2i", 0.3462, 0.7751, 0.5193], ["Cl", "2i", 0.4339, 0.7256, 0.0734]], "relaxed_in": "r²SCAN+rVV10", "starting_structure": "a calculated one from the Alexandria database"}, "ground_state": {"method": "r²SCAN+rVV10", "program": "our DFT code", "energy_above_hull_meV_per_atom": 59, "magnetic_order": "antiferromagnetic"}, "run_times": {"this_property": ["Our DFT code, r²SCAN+rVV10 single point with Bader charges (24 atoms, 72 k-points, spin-polarised): 33 s on 16 vCPUs (AMD EPYC)."]}}